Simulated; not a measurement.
{"formula": "InAl7N8", "space_group": "Cm", "property": "a dopant's or impurity's charge states, levels and formation energy", "of": {"defect": "Sb on In's site"}, "series": ["Guests on In's site in InAl7N8 (Cm)", "Sb on In's site in different crystals"], "results": {"r²SCAN": {"method": {"name": "r²SCAN supercell at one k-point, searched from several starting structures in PBEsol, corrected for its size, and set against HSE06's band edges, with the energies of the states that are stable or nearly so from a larger supercell of 128 atoms", "program": "VASP 6.6.1 for the supercells and the alignment of the band edges, and our DFT code for the host's permittivities, gap in HSE06 and competing phases, with our own scripts for the search, the relaxations and the size correction", "known_error": "As it's run here, against 16 measured levels of s and p elements on a site (12 in Si or Ge), this method was 0.09 eV off on average, or 7% of the gap (34% at worst), where guessing mid-gap is 31% off. That passed our mark. It gave no value for 2 more. The tests of the method as it's run here weren't blind: the calculation, and our rules for which values count, were refined after results on those cases had been seen, though nothing was fitted to them. Formation energies were checked only for 8 interstitial 3d metals in Si, and were 0.43 eV (16%) from measured ones on average, and mostly too low.", "formation_energies": "They are VASP's, all raised by 0.01 eV, which is our DFT code's difference from it on single points at a charge of +2, each with its own elements. That is because VASP's PAW files here are lighter."}, "values": {"host_band_gap_in_HSE06_eV": 4.53, "stable_charges": [2, 1, 0], "transition_levels": [{"charges": "+2/+1", "above_valence_band_eV": 3.12, "below_conduction_band_eV": 1.41}, {"charges": "+1/0", "above_valence_band_eV": 3.39, "below_conduction_band_eV": 1.14}], "formation_energy_with_fermi_level_at_valence_band_top_eV": {"+2": -2.29, "+1": 0.83, "0": 4.22, "-1": 8.8, "-2": 13.71}, "formation_energy_with_fermi_level_in_mid_gap_eV": 2.24, "growth_for_these_energies": {"chemical_potentials_from_elements_at_0_K_eV": {"Sb": -0.5, "In": 0.0}, "in_equilibrium_with": ["the phases into which the crystal would decompose, in its place", "elemental In", "solid InN from the Materials Project", "solid InSb from the Materials Project"]}, "unpaired_electrons": {"+2": 0, "+1": 1, "0": 0}}, "bader_charges": {"method": "Bader's partition of r²SCAN's density in our DFT code, on VASP's structures and spins, in units of e. They are usually much smaller than formal charges.", "by_the_cell's_charge": {"+2": {"guest": 2.36, "atom_that_it_replaces": 1.54, "nearest_neighbours": [{"element": "N", "count": 4, "mean_charge": -2.09, "in_the_perfect_crystal": -2.27}]}, "+1": {"guest": 1.85, "atom_that_it_replaces": 1.54, "nearest_neighbours": [{"element": "N", "count": 4, "mean_charge": -2.15, "in_the_perfect_crystal": -2.27}]}, "0": {"guest": 1.47, "atom_that_it_replaces": 1.54, "nearest_neighbours": [{"element": "N", "count": 3, "mean_charge": -2.19, "in_the_perfect_crystal": -2.26}]}}}, "second_code": {"method": "Our DFT code repeated the stable states in r²SCAN as single points on VASP's structures and spins, with its own PAW files and its own energies of the elements. It then searched each for a lower electronic state, with the spin free and the atoms held. The structures, the band edges, any change in a larger supercell and any hydrogen-like estimate are taken from the first calculation, so those aren't checked.", "levels_above_valence_band": {"(+2/+1)": {"VASP_eV": 3.12, "dft_eV": 3.17, "difference_as_percent_of_the_gap": 1.1}, "(+1/0)": {"VASP_eV": 3.39, "dft_eV": 3.38, "difference_as_percent_of_the_gap": -0.2}}, "formation_energy_from_the_elements_in_mid_gap": {"VASP_eV": 1.73, "dft_eV": 1.74, "difference_as_percent": 0.6}, "search_by_charge": {"+2": "It found no state more than 0.05 eV lower.", "+1": "It found no state more than 0.05 eV lower.", "0": "It found no state more than 0.05 eV lower."}}, "g0w0": {"method": "Our DFT code ran G₀W₀ from r²SCAN, without spin–orbit coupling, on the host's own cell, with a k-mesh of 3×3×3, and on the defect's closed shells, with the supercell's 64 sites and one k-point. A closed shell's quasiparticle gives the level with the atoms held, and our own code corrects that for the cell's size, taking its charge as a point. VASP's energy of the relaxation that follows is added where an electron leaves, and subtracted where one arrives. A level that takes several electrons at once is the mean of its steps. These levels weren't converged in the cell's size or checked against measurements, and a d or f level can depend strongly on the functional from which G₀W₀ starts.", "host's_gap_eV": 5.17, "levels": {"(+2/+1)": {"r²SCAN's_level_as_percent_of_HSE06's_gap": 69, "G₀W₀'s_level_above_its_valence_band_eV": 3.39, "as_percent_of_its_gap": 66, "steps": [{"from_charge": 2, "to_charge": 1, "G₀W₀'s_level_with_the_atoms_held_eV": 4.2, "r²SCAN's_relaxation_energy_eV": 0.82}]}, "(+1/0)": {"r²SCAN's_level_as_percent_of_HSE06's_gap": 75, "G₀W₀'s_level_above_its_valence_band_eV": 3.45, "as_percent_of_its_gap": 67, "steps": [{"from_charge": 0, "to_charge": 1, "G₀W₀'s_level_with_the_atoms_held_eV": 1.96, "r²SCAN's_relaxation_energy_eV": 1.36, "change_in_a_larger_supercell_eV": 0.14}]}}}}, "HSE06": {"method": {"name": "HSE06 supercell at one k-point, with the atoms relaxed from where r²SCAN left them after a search in PBEsol, and corrected for its size, with r²SCAN's changes of energy in a larger supercell of 128 atoms", "program": "Our DFT code, after the semilocal runs in VASP 6.6.1, with our own scripts for the search, the relaxations and the size correction", "known_error": "As it's run here, against 18 measured levels of s and p elements on a site (13 in Si or Ge), this method was 0.08 eV off on average, or 9% of the gap (36% at worst), and mostly too high, where guessing mid-gap is 32% off. That passed our mark. The tests of the method as it's run here weren't blind: the calculation, and our rules for which values count, were refined after results on those cases had been seen, though nothing was fitted to them."}, "values": {"host_band_gap_eV": 4.54, "stable_charges": [2, 1, 0], "transition_levels": [{"charges": "+2/+1", "above_valence_band_eV": 3.2, "below_conduction_band_eV": 1.34}, {"charges": "+1/0", "above_valence_band_eV": 3.23, "below_conduction_band_eV": 1.31}], "capture_of_a_carrier": {"charge_before": 1, "captures": "hole", "zero_phonon_line_eV": 3.2, "relaxation_energy_eV": 1.1, "mean_phonon_energy_meV": 73, "huang_rhys_factor": 15.0, "classical_barrier_to_nonradiative_capture_eV": 1.01, "emission_peak_if_radiative_eV": 2.1, "emission_width_at_300_K_eV": 0.71}}}, "DD-RSH-CAM": {"method": {"name": "DD-RSH-CAM supercell at one k-point, with the atoms relaxed from where r²SCAN left them after a search in PBEsol, and corrected for its size, with r²SCAN's changes of energy in a larger supercell of 128 atoms", "program": "Our DFT code, after the semilocal runs in VASP 6.6.1, with our own scripts for the search, the relaxations and the size correction", "known_error": "As it's run here, against 16 measured levels of s and p elements on a site (13 in Si or Ge), this method was 0.10 eV off on average, or 10% of the gap (42% at worst), and mostly too high, where guessing mid-gap is 31% off. That passed our mark. It gave no value for 2 more. The tests of the method as it's run here weren't blind: the calculation, and our rules for which values count, were refined after results on those cases had been seen, though nothing was fitted to them."}, "values": {"host_band_gap_eV": 5.22, "stable_charges": [2, 1, 0, -1], "transition_levels": [{"charges": "+2/+1", "above_valence_band_eV": 3.8, "below_conduction_band_eV": 1.42}, {"charges": "+1/0", "above_valence_band_eV": 3.81, "below_conduction_band_eV": 1.4}, {"charges": "0/-1", "above_valence_band_eV": 5.12, "below_conduction_band_eV": 0.1}], "capture_of_a_carrier": {"charge_before": 1, "captures": "hole", "zero_phonon_line_eV": 3.8, "relaxation_energy_eV": 1.14, "mean_phonon_energy_meV": 73, "huang_rhys_factor": 15.5, "classical_barrier_to_nonradiative_capture_eV": 1.56, "emission_peak_if_radiative_eV": 2.66, "emission_width_at_300_K_eV": 0.72}}}}, "formation_energy_from_the_elements_in_mid_gap": {"about": "The guest comes from its element at 0 K, and any atom that it replaces returns to its own, so no compound limits their chemical potentials. The Fermi level is in the middle of HSE06's gap, and each method has its own lowest charge there. The elements have r²SCAN's structures and magnetic orders in each method, but for weak moments and moves worth under 0.05 eV, and any change that r²SCAN found in a larger supercell is added in each. Unless it's noted otherwise, the r²SCAN and rev-vdW-DF2 values are VASP's, shifted by our DFT code's difference from it on single points in r²SCAN. The HSE06 value comes from the same code and supercells as its levels, with no dispersion forces. The rev-vdW-DF2 value comes from single points in VASP on r²SCAN's structures and spins, at each charge within 0.5 eV of the lowest in r²SCAN. HSE06's and rev-vdW-DF2's formation energies haven't been checked against measurements.", "r²SCAN": {"program": "VASP, shifted towards our DFT code", "charge": 2, "energy_eV": 1.74}, "HSE06": {"program": "our DFT code", "charge": 2, "energy_eV": 1.7, "by_charge_with_fermi_level_at_valence_band_top_eV": {"+2": -2.84, "+1": 0.36, "0": 3.59}}, "rev-vdW-DF2": {"program": "VASP, shifted towards our DFT code", "charge": 2, "energy_eV": 1.7}, "agreement": {"on_the_sign": "they agree", "spread_eV": 0.04, "spread_as_percent_of_the_mean_size": 2}}, "explaining_quantities": {"about": "These are for the first supercell, and the charges that came out stable, except those whose energy is only an estimate. Each functional relaxes from the last one's structure, and stops once it's predicted to gain under 8 meV more (16 in r²SCAN, after its first step), so distances may be a few hundredths of an Å off its own minimum, or still the last one's. One k-point can split bonds that should be equal, by as much as 6% for a soft centre in a narrow gap, and so a splitting of that size doesn't show a real distortion. A guest's move off its site may be false too. Orbitals are Kohn–Sham ones at the supercell's one k-point, which misses the band edges, and count from that functional's own valence-band top with no correction for the cell's charge, so they aren't transition levels. The nearest atoms needn't all be bonded.", "host_band_edges_on_r²SCAN's_structure_with_the_mean_potentials_aligned": {"r²SCAN": {"valence_band_top_eV": 0.0, "conduction_band_bottom_eV": 3.81}, "HSE06": {"valence_band_top_eV": -0.63, "conduction_band_bottom_eV": 3.9}}, "host_static_permittivity_in_r²SCAN_principal_values": [8.3, 8.3, 9.5], "r²SCAN": {"moments_and_shares": "within VASP's atomic spheres", "nearest_atoms_of_the_replaced_atom_Å": {"N": [2.08, 2.08, 2.09, 2.11]}, "by_charge": {"+2": {"nearest_atoms_Å": {"N": [1.98, 1.99, 2.0, 2.01]}, "guest_off_its_site_Å": 0.03, "largest_move_of_a_host_atom_Å": 0.12, "the_cell's_moment_μB": 0, "highest_filled_orbital": {"eV": -0.24, "percent_on_the_guest": 0}, "lowest_empty_orbital": {"eV": 3.53, "percent_on_the_guest": 24}}, "+1": {"nearest_atoms_Å": {"N": [2.06, 2.06, 2.11, 2.16]}, "guest_off_its_site_Å": 0.09, "largest_move_of_a_host_atom_Å": 0.1, "the_cell's_moment_μB": 1, "moment_on_the_guest_μB": 0.14, "highest_filled_orbital": {"eV": 2.47, "percent_on_the_guest": 26}, "lowest_empty_orbital": {"eV": 3.51, "percent_on_the_guest": 25}}, "0": {"nearest_atoms_Å": {"N": [2.08, 2.08, 2.09, 2.68]}, "guest_off_its_site_Å": 0.05, "largest_move_of_a_host_atom_Å": 0.61, "the_cell's_moment_μB": 0, "highest_filled_orbital": {"eV": 1.87, "percent_on_the_guest": 24}, "lowest_empty_orbital": {"eV": 4.39, "percent_on_the_guest": 36}}}}, "HSE06": {"moments_and_shares": "Hirshfeld's and Voronoi's, in our DFT code", "nearest_atoms_of_the_replaced_atom_Å": {"N": [2.08, 2.08, 2.08, 2.11]}, "by_charge": {"+2": {"nearest_atoms_Å": {"N": [1.96, 1.96, 1.97, 1.98]}, "guest_off_its_site_Å": 0.02, "largest_move_of_a_host_atom_Å": 0.14, "the_cell's_moment_μB": 0, "highest_filled_orbital": {"eV": -0.25, "percent_on_the_guest": 0}, "lowest_empty_orbital": {"eV": 4.64, "percent_on_the_guest": 20}}, "+1": {"nearest_atoms_Å": {"N": [2.03, 2.03, 2.08, 2.14]}, "guest_off_its_site_Å": 0.1, "largest_move_of_a_host_atom_Å": 0.11, "the_cell's_moment_μB": 1, "moment_on_the_guest_μB": 0.23, "highest_filled_orbital": {"eV": 2.85, "percent_on_the_guest": 26}, "lowest_empty_orbital": {"eV": 4.49, "percent_on_the_guest": 22}}, "0": {"nearest_atoms_Å": {"N": [2.05, 2.05, 2.05, 2.69]}, "guest_off_its_site_Å": 0.05, "largest_move_of_a_host_atom_Å": 0.63, "the_cell's_moment_μB": 0, "highest_filled_orbital": {"eV": 1.96, "percent_on_the_guest": 24}, "lowest_empty_orbital": {"eV": 5.2, "percent_on_the_guest": 27}}}}, "DD-RSH-CAM": {"moments_and_shares": "Hirshfeld's and Voronoi's, in our DFT code", "nearest_atoms_of_the_replaced_atom_Å": {"N": [2.08, 2.08, 2.08, 2.11]}, "by_charge": {"+2": {"nearest_atoms_Å": {"N": [1.96, 1.96, 1.96, 1.98]}, "guest_off_its_site_Å": 0.02, "largest_move_of_a_host_atom_Å": 0.14, "the_cell's_moment_μB": 0, "highest_filled_orbital": {"eV": -0.25, "percent_on_the_guest": 0}, "lowest_empty_orbital": {"eV": 5.57, "percent_on_the_guest": 17}}, "+1": {"nearest_atoms_Å": {"N": [2.02, 2.02, 2.08, 2.13]}, "guest_off_its_site_Å": 0.1, "largest_move_of_a_host_atom_Å": 0.13, "the_cell's_moment_μB": 1, "moment_on_the_guest_μB": 0.22, "highest_filled_orbital": {"eV": 2.99, "percent_on_the_guest": 27}, "lowest_empty_orbital": {"eV": 5.5, "percent_on_the_guest": 20}}, "0": {"nearest_atoms_Å": {"N": [2.04, 2.04, 2.05, 2.7]}, "guest_off_its_site_Å": 0.05, "largest_move_of_a_host_atom_Å": 0.64, "the_cell's_moment_μB": 0, "highest_filled_orbital": {"eV": 2.06, "percent_on_the_guest": 25}, "lowest_empty_orbital": {"eV": 6.05, "percent_on_the_guest": 16}}, "-1": {"nearest_atoms_Å": {"N": [2.07, 2.1, 2.24, 2.62]}, "guest_off_its_site_Å": 0.22, "largest_move_of_a_host_atom_Å": 0.66, "the_cell's_moment_μB": 1, "moment_on_the_guest_μB": 0.32, "highest_filled_orbital": {"eV": 3.78, "percent_on_the_guest": 31}, "lowest_empty_orbital": {"eV": 5.95, "percent_on_the_guest": 27}}}}}, "structure": {"host": {"relaxed_in": "r²SCAN", "relaxed_by": "our DFT code", "cell": {"a": 10.17, "b": 6.315, "c": 7.464, "beta": 132.77}, "sites": [["In", "2a", 0, 0, 0], ["Al", "2a", 0.0872, 0, 0.6678], ["Al", "2a", 0.5008, 0, 0.0076], ["Al", "2a", 0.5767, 0, 0.6676], ["Al", "4b", 0.2497, 0.2528, 0.5039], ["Al", "4b", 0.3373, 0.2498, 0.1753], ["N", "2a", 0.2086, 0, 0.0022], ["N", "2a", 0.277, 0, 0.6695], ["N", "2a", 0.6919, 0, 0.0059], ["N", "2a", 0.7506, 0, 0.6437], ["N", "4b", 0.0273, 0.2674, 0.1858], ["N", "4b", 0.439, 0.2528, 0.5054]], "starting_structure": "an ordered model of a disordered alloy, made by putting other elements into a structure from the Materials Project or the Crystallography Open Database and relaxing it with the learned potential PET-OMat"}, "defect_in_r²SCAN": {"supercell_vectors_Å": [[-5.07, 6.315, 5.478], [5.07, 6.315, -5.478], [-5.1, 6.315, -5.481]], "the_16_nearest_atoms_from_the_guest_by_charge_Å": {"+2": [["N", -0.62, -1.61, 0.97], ["N", -0.62, 1.63, 0.96], ["N", -0.67, 0.01, -1.88], ["N", 2.01, 0.01, 0.01], ["N", -3.13, 0.01, 0.02], ["Al", -2.58, -1.57, 0.95], ["Al", -2.58, 1.59, 0.95], ["Al", 0.01, -1.6, -2.74], ["Al", 2.56, -1.61, 0.97], ["Al", 0.01, 1.61, -2.75], ["Al", 0.01, -3.19, 0.0], ["Al", 2.56, 1.63, 0.98], ["Al", 2.59, 0.01, -1.87], ["Al", 0.01, 3.21, 0.0], ["Al", 0.02, -1.58, 2.8], ["Al", 0.02, 1.59, 2.79]], "+1": [["N", -0.71, 1.61, 1.08], ["N", -0.7, -1.61, 1.07], ["N", -0.87, -0.01, -1.92], ["N", 2.15, -0.01, 0.15], ["Al", 2.54, -0.01, -1.74], ["Al", -0.08, 1.58, -2.66], ["Al", -0.08, -1.59, -2.66], ["Al", -0.07, 3.16, 0.11], ["Al", -0.07, -3.17, 0.11], ["Al", 2.53, 1.61, 1.08], ["Al", 2.53, -1.62, 1.08], ["N", -3.22, 0.0, 0.11], ["Al", -2.63, 1.56, 1.04], ["Al", -2.63, -1.57, 1.04], ["Al", -2.76, -0.01, -1.76], ["Al", -0.05, 1.58, 2.87]], "0": [["N", -0.8, -1.62, 1.03], ["N", -0.8, 1.62, 1.03], ["N", -0.89, 0.0, -1.89], ["N", 2.68, 0.0, 0.04], ["Al", -0.09, -1.56, -2.68], ["Al", -0.09, 1.56, -2.68], ["Al", -0.08, -3.13, 0.07], ["Al", -0.08, 3.14, 0.07], ["Al", 2.61, 0.0, -1.8], ["Al", 2.6, -1.59, 1.01], ["Al", 2.6, 1.59, 1.01], ["Al", -0.07, -1.58, 2.79], ["Al", -0.07, 1.58, 2.79], ["Al", -2.7, -1.55, 0.99], ["Al", -2.7, 1.55, 0.99], ["Al", -2.79, 0.0, -1.77]]}}}, "notes": {"on all the methods": ["Charges from +2 to −4 were calculated, in a supercell of 64 atoms whose images lie 9.8 Å apart. There, at one mean-value k-point, away from Γ, VASP relaxed 70 defect structures with PBEsol, and then, with r²SCAN, the best at each charge that the defect held. A relaxation stops, often at its first step in the second functional, once it is predicted to gain under 4 meV more in the first or 8 meV in the second (16 after its first step), and that gain is counted. One that runs out of steps may have up to 50 meV left. The size correction (after Kumagai and Oba) uses a static permittivity of 8.3 to 9.5 by axis. Of the structures in PBEsol, 28 began from random distortions, at charges of +2, +1, 0, −1 and −2. Where PBEsol left other forms near the best there, the lowest few were relaxed in r²SCAN too. Last, eight in PBEsol began from the best structure of a nearby charge. That stage found no clearly lower state that is counted.", "Only the nearest neighbours are listed, so longer bonds may be left out.", "Every value leaves out spin–orbit coupling, which in r²SCAN hardly changes the host's gap.", "The host was relaxed with its symmetry kept. On a coarser k-mesh that both codes took, VASP's gap with the supercell's PAW files differs from our DFT code's in HSE06 by −0.011 eV (−0.2%), and in DD-RSH-CAM by −0.041 eV (−0.8%). The conduction-band bottom is set by our DFT code's gap, so depths below it from VASP's cells would change by as much against VASP's own.", "DD-RSH-CAM's share of exact exchange comes from the electronic permittivity in r²SCAN, and wasn't made self-consistent. Fitted to the screening in the random-phase approximation on r²SCAN's bands, its inverse range is 1.43 Å⁻¹.", "The search can still miss a lower structure. In 91 settled defects of a random sample, twelve further random starting structures at each charge that they held lowered the least energy at some Fermi level by over 0.1 eV in 11, in r²SCAN's first supercell. The median of those falls was 0.4 eV (17% of the gap), and the largest 1.9 eV. Counting unstable charges too, 27 of 424 states fell by over 0.1 eV. This record's values include no such further random structures.", "To scale any error here, 0.1 eV is 2.2% of this crystal's gap in HSE06. The tests and other runs of ours that the methods' notes cite mostly used earlier builds of the programs."], "on r²SCAN": ["Aligned by the mean electrostatic potential, HSE06's valence-band top lies 0.63 eV below r²SCAN's, and its conduction-band bottom 0.09 eV above r²SCAN's, whose gap is 3.81 eV with the supercell's settings. Unless it is said below, a deep level stays put while those edges move, so its depth changes by that edge's shift.", "With r²SCAN, VASP also relaxed the states that are stable or nearly so in a larger supercell, of 128 atoms whose images lie 12.0 Å apart, and corrected them likewise. That changed their energies by −0.04 eV at +2, −0.03 eV at +1, +0.10 eV at 0 and +0.06 eV at −1. The results include those changes, while the structures and the relaxation that follows a capture are the first cell's. Any other charge takes the change of the nearest one that was repeated. Counting from the valence-band top, the first cell alone gave (+2/+1) at 3.11 eV; (+1/0) at 3.25 eV. A still larger cell might move (+1/0) by up to as much again, either way.", "No negative state was found to be stable in the gap (though the crossing (0/−1) lies only 0.06 eV inside the conduction band).", "At a charge of +1, with one unpaired electron and 73% of the atoms' spin on two N and one Sb, it has 4 N at 2.06 to 2.16 Å, where In had 4 N at 2.08 to 2.11 Å. At a charge of 0, it has 3 N at 2.08 Å, where In had 4 N at 2.08 to 2.11 Å (of which 1 N is now 2.68 Å away).", "By these energies the crystal can't form from N₂ at 1000 K and 1 bar (−1.03 eV for N), so, of the growths that its competing phases allow, the one that needs the least of that gas is taken, whether or not it is the best. These energies put the crystal 45 meV per atom above its competing phases of other formulas, so it is taken as level with them, which narrows the chemical potentials' range or fixes them.", "Of that relaxation, 0.21 eV is the correction for the cell's size, mostly for the ions' polarisation beyond it. The motion and its forces are only those within the cell. By the forces that set off that motion, the phonons' mean energy is 71 meV, and so the Huang–Rhys factor is 16. That makes the band 0.66 eV wide at half its height in the cold, and 0.70 eV at 300 K. The two states' parabolas cross 0.91 eV up, which is the classical barrier to capture without light. Any error in HSE06's gap passes into these energies. Stiff modes rule the phonons' mean energy, so the Huang–Rhys factor is a lower bound. In our tests of an earlier version of this method in GaN, emission peaks were 0.15 to 0.9 eV too low, or 4 to 26% of its gap.", "With the Fermi level at the valence-band top, the formation energy is 19.21 eV at a charge of −3 and 24.93 eV at −4. By these runs those charges are never stable, and in a larger cell the defect may not keep them.", "With the Fermi level less than 1.15 eV above the valence-band top its energy is below zero, so it would form until it had pushed the Fermi level back.", "HSE06 often makes so wide a gap too narrow, by a few tenths of an eV or, in the widest, by over 2 eV, so levels may lie further from one edge or both than is given, and one just inside the true gap may be missed. The edges' error also passes into the formation energies of charged states, and of those with a shallow or localised carrier.", "The chemical potentials rest on energies at 0 K in r²SCAN, by our DFT code, of the elements, the host and any competing phases, each relaxed within its symmetry and searched for lower magnetic states in small cells. Those phases were picked from lists of known and predicted crystals by earlier calculations and learned potentials' estimates, so one may have been missed. Unmeasured cells that seem to be only the host with a little of the guest weren't counted."], "on HSE06": ["Our DFT code then relaxed the perfect cell and eight of the defect's structures in HSE06, on the same lattice. The perfect cell's atoms moved by up to 0.01 Å, which gained 0.01 eV, and the defect's structures were given the same moves beforehand. The valence-band top and the gap of 4.54 eV are HSE06's by our DFT code for the crystal's own cell, whose atoms were relaxed likewise, but on a k-mesh and with its symmetry kept. That widened the gap by 0.01 eV.", "At each structure's end our DFT code searched for a lower electronic state, with the net spin free. The atoms were held in that search, so it can miss a state that is lower only once they have moved. For the states that count it found none more than 0.03 eV lower.", "With r²SCAN, VASP also relaxed the states that are stable or nearly so in a larger supercell, of 128 atoms whose images lie 12.0 Å apart, and corrected them likewise. That changed their energies by −0.04 eV at +2, −0.03 eV at +1, +0.10 eV at 0 and +0.06 eV at −1. HSE06 wasn't run in that cell, and its energies at those charges are given the same changes. A still larger cell might move a level by up to as much again, either way. Any other charge takes the change of the nearest one that was repeated.", "As the Fermi level rises through the gap, the defect's charge goes from +2 to +1, then 0. (+2/+1) lies 3.20 eV above the valence-band top and 1.34 eV below the conduction-band bottom. (+1/0) lies 3.23 eV above the valence-band top and 1.31 eV below the conduction-band bottom. No negative state was found to be stable in the gap (though the crossing (0/−1) lies only 0.01 eV inside the conduction band).", "At a charge of +2, it has 4 N at 1.96 to 1.98 Å, where In had 4 N at 2.07 to 2.10 Å. At a charge of +1, with one unpaired electron and 67% of the atoms' spin on one Sb and two N, it has 4 N at 2.03 to 2.14 Å, where In had 4 N at 2.07 to 2.10 Å. At a charge of 0, it has 3 N at 2.05 Å, where In had 4 N at 2.07 to 2.10 Å (of which 1 N is now 2.69 Å away).", "The defect's own relaxation in HSE06 gained 0.02 eV at +2, 0.02 eV at +1, 0.03 eV at 0, 0.02 eV at −1, 0.01 eV at −2, 0.02 eV at −3 and 0.01 eV at −4.", "At a charge of +1 the defect can capture a hole from the valence-band top, which frees 3.20 eV. The atoms then move, by 1.8 amu^½ Å in mass-weighted distance, and give 1.10 eV to phonons, so the emission peaks at 2.10 eV. Of that relaxation, 0.23 eV is the correction for the cell's size, mostly for the ions' polarisation beyond it. The motion and its forces are only those within the cell. By the forces that set off that motion, the phonons' mean energy is 73 meV, and so the Huang–Rhys factor is 15. That makes the band 0.67 eV wide at half its height in the cold, and 0.71 eV at 300 K. The two states' parabolas cross 1.0 eV up, which is the classical barrier to capture without light. Any error in HSE06's gap passes into these energies. Stiff modes rule the phonons' mean energy, so the Huang–Rhys factor is a lower bound. This hybrid's light, as it's calculated here, wasn't checked against measurement.", "The charge +1 is stable by only 0.01 eV, which is within this method's error, so it may not be stable at all. HSE06 often makes so wide a gap too narrow, by a few tenths of an eV or, in the widest, by over 2 eV, so levels may lie further from one edge or both than is given, and one just inside the true gap may be missed."], "on DD-RSH-CAM": ["Our DFT code then relaxed the perfect cell and eight of the defect's structures in DD-RSH-CAM, on the same lattice. The perfect cell's atoms moved by up to 0.01 Å, which gained 0.01 eV, and the defect's structures were given the same moves beforehand. The valence-band top and the gap of 5.22 eV are DD-RSH-CAM's by our DFT code for the crystal's own cell, whose atoms were relaxed likewise, but on a k-mesh and with its symmetry kept. That widened the gap by 0.01 eV. DD-RSH-CAM's share of exact exchange falls from 100% at short range to 22% at long range, which is the inverse of the crystal's electronic permittivity, and is half way between at 0.3 Å.", "At each structure's end our DFT code searched for a lower electronic state, with the net spin free. The atoms were held in that search, so it can miss a state that is lower only once they have moved. For the states that count it found none more than 0.03 eV lower.", "With r²SCAN, VASP also relaxed the states that are stable or nearly so in a larger supercell, of 128 atoms whose images lie 12.0 Å apart, and corrected them likewise. That changed their energies by −0.04 eV at +2, −0.03 eV at +1, +0.10 eV at 0 and +0.06 eV at −1. DD-RSH-CAM wasn't run in that cell, and its energies at those charges are given the same changes. A still larger cell might move a level by up to as much again, either way. Any other charge takes the change of the nearest one that was repeated.", "As the Fermi level rises through the gap, the defect's charge goes from +2 to +1, then 0, then −1. (+2/+1) lies 3.80 eV above the valence-band top and 1.42 eV below the conduction-band bottom. (+1/0) lies 3.81 eV above the valence-band top and 1.40 eV below the conduction-band bottom. (0/−1) lies 5.12 eV above the valence-band top and 0.10 eV below the conduction-band bottom.", "That puts (+2/+1) 1.41 eV and (+1/0) 1.14 eV below HSE06's conduction-band bottom.", "At a charge of +2, it has 4 N at 1.96 to 1.98 Å, where In had 4 N at 2.07 to 2.11 Å. At a charge of +1, with one unpaired electron and 68% of the atoms' spin on two N and one Sb, it has 4 N at 2.02 to 2.13 Å, where In had 4 N at 2.07 to 2.11 Å. At a charge of 0, it has 3 N at 2.04 Å, where In had 4 N at 2.07 to 2.11 Å (of which 1 N is now 2.70 Å away). At a charge of −1, with one unpaired electron and 46% of the atoms' spin on one Sb and one N, it has 3 N at 2.07 to 2.24 Å, where In had 4 N at 2.07 to 2.11 Å (of which 1 N is now 2.62 Å away).", "The defect's own relaxation in DD-RSH-CAM gained 0.03 eV at +2, 0.03 eV at +1, 0.05 eV at 0, 0.03 eV at −1, 0.02 eV at −2, 0.02 eV at −3 and 0.01 eV at −4.", "At a charge of +1 the defect can capture a hole from the valence-band top, which frees 3.80 eV. The atoms then move, by 1.9 amu^½ Å in mass-weighted distance, and give 1.14 eV to phonons, so the emission peaks at 2.66 eV. Of that relaxation, 0.23 eV is the correction for the cell's size, mostly for the ions' polarisation beyond it. The motion and its forces are only those within the cell. By the forces that set off that motion, the phonons' mean energy is 73 meV, and so the Huang–Rhys factor is 15. That makes the band 0.68 eV wide at half its height in the cold, and 0.72 eV at 300 K. The two states' parabolas cross 1.6 eV up, which is the classical barrier to capture without light. Any error in DD-RSH-CAM's gap passes into these energies. Stiff modes rule the phonons' mean energy, so the Huang–Rhys factor is a lower bound. This hybrid's light, as it's calculated here, wasn't checked against measurement.", "The charge +1 is stable by only 0.01 eV, which is within this method's error, so it may not be stable at all. The level (0/−1) lies so near the conduction-band bottom that the charge −1 may not be stable."]}, "run_times": ["HSE06 single point, with a search for lower states, in our DFT code, 2 runs (64 atoms): 51 to 89 s each on 8 vCPUs (AMD EPYC).", "HSE06 relaxation, with a search for lower states, in our DFT code, 9 runs (64 atoms): 68 to 629 s each on 8 vCPUs (AMD EPYC, Intel Xeon).", "HSE06 band edges of the host in our DFT code (16 atoms): 20 s on 16 vCPUs (AMD EPYC).", "HSE06 relaxation of the host's own cell in our DFT code (16 atoms): 82 s on 8 vCPUs (Intel Xeon).", "HSE06 band edges of the host in our DFT code (16 atoms): 69 s on 8 vCPUs (Intel Xeon).", "DD-RSH-CAM single point, with a search for lower states, in our DFT code, 2 runs (64 atoms): 58 to 201 s each on 8 vCPUs (AMD EPYC).", "DD-RSH-CAM relaxation, with a search for lower states, in our DFT code, 9 runs (64 atoms): 85 to 1,693 s each on 8 vCPUs (AMD EPYC, Intel Xeon).", "DD-RSH-CAM band edges of the host in our DFT code (16 atoms): 29 s on 16 vCPUs (AMD EPYC).", "DD-RSH-CAM relaxation of the host's own cell in our DFT code (16 atoms): 123 s on 8 vCPUs (Intel Xeon).", "DD-RSH-CAM band edges of the host in our DFT code (16 atoms): 55 s on 8 vCPUs (Intel Xeon).", "HSE06 single point of a reference in our DFT code, 2 runs (1 to 2 atoms): 24 to 39 s each on 8 vCPUs (AMD EPYC).", "r²SCAN single point, with a search for lower states, in our DFT code, 4 runs (64 atoms): 17 to 86 s each on 8 vCPUs (AMD EPYC, Intel Xeon).", "r²SCAN single point of a reference in our DFT code, 2 runs (1 to 2 atoms): 5 to 6 s each on 8 vCPUs (AMD EPYC).", "G₀W₀ of the host in our DFT code (16 atoms): 14 s on 16 vCPUs (AMD EPYC).", "G₀W₀ of a doped supercell in our DFT code, 2 runs (64 atoms): 62 to 80 s each on 16 vCPUs (Intel Xeon)."]}